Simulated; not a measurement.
{"film": "amorphous In–Ga oxide (In:Ga = 1:1)", "defect": "an oxygen vacancy", "method": "Plane-wave PAW DFT in VASP 6.6.1, with the potentials In_d, Ga_d_GW, Zn, O and H, at 450 eV, in a periodic amorphous cell of about 72 metal atoms, made self-consistent at the one k-point (¼, ¼, ¼). Each run begins with a rough one in PBEsol, which in a charged cell gives a BRMIX warning, as it starts from neutral atoms. Every run is a single point at a structure that r²SCAN relaxed in our DFT code, in a cell that a learned potential had quenched. A defect's structure is a minimum from a search about one site. It needn't be the lowest there, nor its charge the stable one. The cell has one defect for about 100 O, and a uniform background cancels any charge. Its O are matched to the perfect film's by the least movement, which also names any vacant site, and a distance from the defect is from the nearest of that site and its H. r²SCAN and LAK are meta-GGAs, and HSE06 is a screened hybrid. A shift is a core electron's binding energy, as XPS sees it, less its element's mean in the perfect cell. An initial-state shift has no hole, and is that of the depth of r²SCAN's 1s level, for the metals too. A shift with the hole comes from the cost in total energy of taking an electron from one atom's O 1s, In 3d, Ga 2p or Zn 2p shell and out of the cell, while the valence electrons relax, without spin, and the atoms and the other core electrons are held. That cost less the 1s level's depth is set against its mean over eight O, or two atoms of that metal, drawn at random from the perfect cell, and the difference is added to the initial-state shift. A defect's cell is aligned with the perfect one on the levels of the half of the atoms that lie furthest from the defect. The atoms described are any hydroxyl's O, the nearest metal to any H on metal and, where electrons are trapped, the nearby metal or pair of metals whose spheres gain most s electrons in r²SCAN. Beside an H, those must also match the metals that hold the electrons in our DFT code. If that leaves no O or no metal, the most changed one is added, which is that within 4 Å whose 1s level the defect moves most, up or down. In, Ga and Zn count as bonded to O within 2.65, 2.35 and 2.5 Å, and to H within 2.45, 2.2 and 2.25, and H to O within 1.3.", "film's_making": "The film is modelled by 8 cubic, periodic and stoichiometric cells of 180 atoms, with no surface and no hydrogen of their own. A learned potential cooled each from a melt, at 10 K/ps from 1,900 to 700 K, at no pressure. r²SCAN relaxed the cells to zero pressure, though a cube keeps a shear stress of about 1 GPa, and aged them: it put a vacancy (neutral, and +2) or a proton at each O, or a hydride beside each metal atom, relaxed, undid that and relaxed again, and kept any form that was over 0.04 eV lower with no O–O or metal–metal bond. A wider search can still find lower ones. A sputtered or ALD film isn't made so, and its structure may differ.", "known_errors": "An initial-state shift can have the wrong sign beside a defect: in our first 450 or so defects, r²SCAN's hole added 0.4 to 1.0 eV at a hydroxyl, and took 0.3 to 1.0 eV from a metal with trapped electrons, 0.2 ± 0.1 from a hydride's metal and 0.1 ± 0.2 from an O beside a vacancy. Beside a charged defect that was alone, with no free carriers, the shifts would be roughly 0.2 eV higher for each positive charge and lower for each negative one, which can be 100% of them, and that isn't added. The few drawn atoms leave the zero of the shifts with a hole unsure by about 0.04 eV, or 8% of a shift of 0.5 eV. In five defects' cells, a cutoff of 600 eV or four k-points moved r²SCAN's shifts by at most 0.01 eV, or 2% of their mean size. Between gases, such shifts were within about 5% of those of PySCF with all electrons, though each metal had only two or three gases. No larger cell was tried, and no second code has repeated a film.", "lab_check": "Against hydroxyls' measured O 1s shifts in eight crystalline hydroxides and oxyhydroxides, r²SCAN's were 14% (0.16 eV) off on average, mostly too small, which passes our bar of 25%. LAK's and HSE06's were 12% off. In amorphous InGaZnO₄, ZnGa₂O₄ and ZnAl₂O₄, seven separations of O 1s from a metal's line, less the same in that metal's own oxide, were 92% (0.23 eV) off in r²SCAN, which misses that bar, though the sources themselves scatter by 0.1 to 0.3 eV. The shifts of metal–metal bonds in GaSe and InSe had the right sign and were 33% too small, but are too few for a test. No shift at a vacancy or a hydride was checked.", "series": "XPS shifts: oxygen vacancies in amorphous In–Ga oxide (In:Ga = 1:1)", "cell": {"name": "cell 3, site 111", "atoms_with_no_defect": "In36 Ga36 O108", "side_Å": 13.2, "film's_density_g/cm³": 6.02}, "charge": "+2", "metals_about_the_vacant_site_in_the_perfect_film": "InGa2", "atoms_within_4_Å_of_the_defect_or_described_below,_by_their_numbers_in_this_cell,_xyz_in_Å": "the vacant site: 0.00 0.00 0.00; O 131: 0.99 -0.92 -1.06; Ga 66: -0.15 -1.86 0.05; O 165: -0.87 -1.00 1.52; In 13: -1.34 0.93 1.83; Ga 54: 0.63 0.03 -2.58; O 113: -2.82 0.70 0.27; O 167: 1.58 1.53 -2.09; O 152: -1.34 2.80 0.51; O 79: -1.48 -2.65 -0.90; O 83: 0.89 -2.78 1.25; O 94: 0.39 1.94 2.50; In 10: 0.70 3.27 0.72; O 164: 2.58 2.16 0.67; Ga 44: 3.08 1.36 -0.94; O 173: -0.93 0.11 -3.43; Ga 59: 0.05 -2.28 2.81; In 31: 2.73 -2.00 -1.63; Ga 52: -2.92 2.39 -0.49", "about_this_form": ["The film doesn't go back once this defect is undone, so its changes include a lasting rearrangement."], "atoms": [{"line": "O 1s of atom 94", "is": "the most changed O within 4 Å", "neighbours_(and_how_many_O_each_metal_has)": "In at 2.09 Å (6 O), In at 2.11 Å (6 O), In at 2.24 Å (5 O), In at 2.26 Å (6 O)", "from_the_defect_Å": 3.19, "in_the_perfect_film": "In at 2.03 Å (6 O), In at 2.07 Å (6 O), In at 2.14 Å (6 O)", "moved_from_there_Å": 0.65, "initial-state_shift_in_r²SCAN_eV": 0.25, "of_which_the_change_from_the_perfect_film_eV": 0.62, "shift_with_the_hole_eV": {"r²SCAN": 0.07, "LAK": 0.08, "HSE06": 0.09}}, {"line": "In 3d of atom 13", "is": "the most changed metal within 4 Å", "neighbours": "O at 2.01, 2.11, 2.14, 2.16, 2.29 and 2.45 Å; nearest metal Ga at 3.10 Å", "from_the_defect_Å": 2.45, "in_the_perfect_film": "O at 2.07, 2.09, 2.18, 2.18, 2.21 and 2.22 Å; nearest metal Ga at 2.97 Å", "moved_from_there_Å": 0.32, "initial-state_shift_in_r²SCAN_eV": 0.14, "of_which_the_change_from_the_perfect_film_eV": 0.46, "shift_with_the_hole_eV": {"r²SCAN": 0.15, "LAK": 0.15, "HSE06": 0.16}}], "other_atoms_within_4_Å": {"columns": "the atom (and its neighbours), its distance from the defect in Å, its initial-state shift in r²SCAN, and the change in that from the perfect film, in eV", "rows": ["O 131 (InGa2) 1.72 0.57 0.12", "Ga 66 (4 O) 1.87 -0.13 -0.37", "O 165 (InGa2, was InGa3) 2.02 -0.13 -0.41", "Ga 54 (4 O) 2.65 0.31 0.29", "O 113 (InGa2) 2.92 0.07 0.12", "O 167 (InGa2, was In2Ga) 3.04 0.21 0.36", "O 152 (In3Ga) 3.15 0.64 -0.17", "O 79 (InGa2) 3.16 -0.01 -0.15", "O 83 (InGa2) 3.17 -0.52 -0.32", "In 10 (5 O) 3.42 0.44 0.01", "O 164 (In3Ga) 3.43 0.49 0.30", "Ga 44 (4 O) 3.50 0.06 0.00", "O 173 (In2Ga) 3.55 -0.02 -0.06", "Ga 59 (5 O) 3.62 -0.29 -0.11", "In 31 (5 O) 3.76 0.04 -0.29", "Ga 52 (4 O) 3.81 0.06 -0.11"]}, "initial-state_shifts_in_r²SCAN_of_the_cell's_107_O": {"mean_change_from_the_perfect_film_of_the_10_within_4_Å_eV": 0.04, "greatest_eV": {"here": 0.83, "at_the_same_sites_in_the_perfect_film": 0.81}, "number_over_+0.8_eV": {"here": 1, "at_the_same_sites_in_the_perfect_film": 1}}, "rough_addition_to_the_shifts_beside_the_defect_if_it_were_alone,_with_no_background_or_free_carriers,_as_a_point_charge_in_the_film's_calculated_static_permittivity_eV": 0.39, "mean_seconds_for_one_hole_on_16_vCPUs,_with_the_last_two_starting_from_r²SCAN's_orbitals": {"the start in PBEsol": 586, "r²SCAN": 524, "LAK": 540, "HSE06": 3057}, "run_times": ["r²SCAN ground state, with core levels and field gradients, in VASP, 2 runs (179 to 180 atoms): 501 to 673 s each on 16 vCPUs (AMD EPYC, Intel Xeon).", "single points with a core hole in r²SCAN, then LAK, then HSE06, in VASP, 2 runs (179 atoms): 4,435 to 4,988 s each on 16 vCPUs (AMD EPYC).", "LAK ground state, with core levels and field gradients, in VASP (179 atoms): 887 s on 16 vCPUs (AMD EPYC).", "HSE06 ground state, with core levels and field gradients, in VASP (179 atoms): 4,179 s on 16 vCPUs (AMD EPYC)."]}